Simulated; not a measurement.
{"formula": "C3H7ClN6", "space_group": "C2/m", "property": "spin–orbit splittings at the band edges", "method": {"name": "r²SCAN with spin–orbit coupling", "program": "dft", "known_error": "In our tests on 11 semiconductors with no atom heavier than tellurium, r²SCAN's split-off energies were typically 5% under the measured ones (in Carrier and Wei, arXiv:cond-mat/0403409), while its gaps are usually too narrow, and its spin splittings have had only one test against measurement (Sakano et al., arXiv:1205.3005)."}, "notes": ["The bands, and so the gap, were made self-consistent with spin–orbit coupling, with no atom moved.", "The crystal has an inversion, which with time reversal keeps every level twofold, so no band's spins are split.", "Coordinates of k are in the reciprocal axes of the conventional cell.", "The remaining notes are on the crystal's structure and ground state.", "In a crystal of molecules, the gap in r²SCAN+rVV10 was typically 35 to 45% narrower than by G₀W₀ in our tests."], "structure": {"cell": {"a": 12.207, "b": 17.001, "c": 8.387, "beta": 132.18}, "sites": [["C", "8j", 0.0214, 0.193, 0.2282], ["C", "8j", 0.0645, 0.3096, 0.7584], ["C", "8j", 0.1382, 0.3049, 0.263], ["H", "8j", 0.0727, 0.0867, 0.8114], ["H", "8j", 0.0644, 0.406, 0.3036], ["H", "8j", 0.0926, 0.0833, 0.2428], ["H", "8j", 0.1496, 0.4116, 0.7534], ["H", "8j", 0.1956, 0.1856, 0.7366], ["H", "8j", 0.232, 0.3252, 0.763], ["H", "8j", 0.2324, 0.4033, 0.2598], ["N", "8j", 0.0084, 0.1154, 0.207], ["N", "8j", 0.0412, 0.3477, 0.2582], ["N", "8j", 0.0771, 0.2319, 0.7765], ["N", "8j", 0.1308, 0.227, 0.2495], ["N", "8j", 0.1526, 0.352, 0.7537], ["N", "8j", 0.2392, 0.3439, 0.2807], ["Cl", "4i", 0.2612, 0, 0.9224], ["Cl", "4i", 0.3074, 0, 0.4601]], "relaxed_in": "r²SCAN+rVV10", "starting_structure": "a measured one from the Crystallography Open Database"}, "values": {"r²SCAN_gap_without_the_coupling_eV": 4.42, "r²SCAN_gap_with_the_coupling_eV": 4.42, "valence_top_at": "Γ", "conduction_bottom_at": "zone-boundary point k = (0, 1, 0)", "valence_spin_splitting_meV": 0, "valence_spin_splitting_coefficient_α_eV_Å": 0, "conduction_spin_splitting_meV": 0, "conduction_spin_splitting_coefficient_α_eV_Å": 0}, "ground_state": {"method": "r²SCAN+rVV10", "program": "dft", "energy_above_hull_meV_per_atom": 16, "magnetic_order": "none"}, "notes_on_the_results": {"notes": ["Without the coupling, neither edge is a threefold level that lies clear of the other bands, so no split-off energy is given."]}, "run_times": {"this_property": ["r²SCAN single point, 2 runs (68 atoms): 5 s (16 k-points) and 24 s (72 k-points) on 16 vCPUs.", "r²SCAN single point with band energies, 2 runs (68 atoms, 16 k-points): 11 s (bands at 25 k-points) and 46 s (bands at 60 k-points) on 16 vCPUs.", "r²SCAN+SOC single point with band energies (68 atoms, 16 k-points, with a search for the band edges over many further k-points): 74 s on 16 vCPUs (Intel Xeon).", "Together these used 43 vCPU-minutes."]}}